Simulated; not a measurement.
{"formula": "Sb4(P2Se6)3", "space_group": "P2_1/c", "property": "point defect", "of": {"defect": "Br on Se's site", "site": ["Se", "4e", 0.4327, 0.1423, 0.3829]}, "method": {"name": "HSE06 supercell at one k-point, with the atoms held where r²SCAN+rVV10 left them after a search in PBEsol, and corrected for its size", "program": "VASP 6.6.1, with our DFT code for the band gap and the permittivities, and pydefect 0.10.1 for the correction", "known_error": "Twenty donors' levels were 0.13 eV from measured ones on average, but the eight deeper than 0.1 eV were 0.3 off and the worst 1.2."}, "notes": ["Only the nearest neighbours are listed, so longer bonds may be left out.", "The remaining notes are on the crystal's structure and ground state.", "The gap in r²SCAN+rVV10 is typically 20 to 30% too narrow, by our tests."], "structure": {"cell": {"a": 9.553, "b": 7.49, "c": 22.884, "beta": 113.64}, "sites": [["Sb", "4e", 0.0531, 0.0906, 0.343], ["Sb", "4e", 0.3896, 0.2129, 0.6422], ["P", "4e", 0.0752, 0.0704, 0.1439], ["P", "4e", 0.2472, 0.6491, 0.6856], ["P", "4e", 0.4229, 0.5477, 0.9513], ["Se", "4e", 0.1255, 0.1526, 0.0608], ["Se", "4e", 0.1483, 0.0537, 0.8811], ["Se", "4e", 0.1491, 0.2258, 0.7176], ["Se", "4e", 0.1578, 0.6498, 0.1077], ["Se", "4e", 0.1985, 0.5766, 0.9575], ["Se", "4e", 0.2242, 0.7487, 0.2698], ["Se", "4e", 0.4327, 0.1423, 0.3829], ["Se", "4e", 0.4739, 0.5356, 0.7025], ["Se", "4e", 0.4823, 0.1834, 0.053]], "relaxed_in": "r²SCAN+rVV10", "starting_structure": "a calculated one from the Materials Project"}, "values": {"host_band_gap_eV": 2.07, "stable_charges": [1, -1], "transition_levels": [{"charges": "+1/-1", "above_valence_band_eV": 1.35, "below_conduction_band_eV": 0.72}]}, "ground_state": {"method": "r²SCAN+rVV10", "program": "our DFT code", "energy_above_hull_meV_per_atom": 0, "magnetic_order": "none"}, "notes_on_the_results": {"notes": ["Charges from +1 to −1 were calculated, in a supercell of 112 atoms whose images lie 12.1 Å apart. There, at one mean-value k-point, away from Γ, VASP relaxed twelve defect structures with PBEsol, and then, with r²SCAN+rVV10, the best at each charge that the defect held. A relaxation stops, often at its first step in the second functional, once it is predicted to gain under 4 meV more in the first or 8 meV in the second, and that gain is counted. One that runs out of steps may have up to 50 meV left. The size correction (after Kumagai and Oba) uses a static permittivity of 13 to 50 by axis. Of three sites it is on the one that is lowest at a charge of +1, by 0.04 and 0.08 eV in PBEsol. Its other charges were started only there, and on another site its levels may differ. Of the nine sites that Se has, only three were calculated.", "VASP then ran HSE06 on four of the defect's structures and on the perfect cell, with the atoms held. Those are the states that were stable in r²SCAN or might become so, and the hybrid hasn't tested any other charge. The valence-band top is the perfect cell's highest level, moved by r²SCAN's step from its k-point to the true top, and the gap of 2.1 eV is HSE06's by our DFT code. These values leave out spin–orbit coupling, which narrows the ground state's gap by 0.04 eV.", "As the Fermi level rises through the gap, the defect's charge goes from +1 to −1. (+1/−1) lies 1.35 eV above the valence-band top and 0.72 eV below the conduction-band bottom. It takes more than one electron at once (negative U), and there the charge 0 lies 0.33 eV higher.", "Counting from the valence-band top, the study from r²SCAN+rVV10's energies, in the same gap, has (+1/−1) at 1.29 eV.", "At a charge of +1, it has 1 P at 2.26 Å, where Se had 1 P at 2.15 Å. At a charge of −1, it has 1 Sb at 2.84 Å, 1 P at 2.99 Å and 2 Se at 3.01 to 3.35 Å, where Se had 1 P at 2.15 Å and 1 Se at 3.44 Å, and lies 0.9 Å off the site."]}, "run_times": {"this_property": ["Our DFT code, r²SCAN single point, 2 runs (56 atoms): 18 s (9 k-points) and 47 s (32 k-points) on 16 vCPUs (AMD EPYC).", "Our DFT code, r²SCAN single point with band energies, 4 runs (56 atoms): from 33 s (18 k-points, bands at 4 k-points) to 1.9 min (9 k-points, bands at 32 k-points) on 16 vCPUs, summing to 4.7 min.", "Our DFT code, HSE06 single point with band energies (56 atoms, 4 k-points, bands at 3 k-points): 2.7 h on 32 vCPUs (AMD EPYC).", "Our DFT code, r²SCAN DFPT Γ-point phonons, permittivity and Born charges with their ground state (56 atoms, 12 k-points, 24-point k-mesh for the density and further k-points of its own for the field's response): 22 min on 16 vCPUs (AMD EPYC).", "Our DFT code, r²SCAN DFPT Γ-point phonons with their ground state (56 atoms, 40 k-points): 34 min on 16 vCPUs (AMD EPYC).", "pydefect, finite-size charge corrections, 30 runs: 2 to 10 s each on 4 vCPUs, summing to 2.0 min.", "Its runs, timed or not, include those on the perfect crystal, and the semilocal search for the defect's structures."]}}